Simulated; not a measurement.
{"formula": "La5IrSi2", "space_group": "Pnma", "property": "Mössbauer parameters", "of": {"nucleus": "193Ir"}, "method": {"name": "r²SCAN", "program": "dft", "known_error": "These runs use's own PAW data, which differ from the ground state's."}, "notes": ["Spin–orbit coupling is left out, which can move the gradients at and beside Ir. In our tests it moved some heavy elements' by next to nothing, and Bi's in Bi₂Se₃ by over half."], "structure": {"cell": {"a": 12.67, "b": 8.975, "c": 8.155}, "sites": [["La", "4c", 0.0003, 0.25, 0.0409], ["La", "4c", 0.2152, 0.25, 0.3256], ["La", "4c", 0.293, 0.25, 0.8454], ["La", "8d", 0.0719, 0.0296, 0.6794], ["Ir", "4c", 0.4847, 0.25, 0.0667], ["Si", "8d", 0.1714, 0.5053, 0.0535]], "relaxed_in": "r²SCAN", "starting_structure": "a guess, made by putting other elements into another crystal's structure, and relaxing or resizing it with learned potentials"}, "values": {"sites": {"Ir": {"isomer_shift_mm_per_s": 3.08, "quadrupole_splitting_mm_per_s": 5.66, "Vzz_1e21_V_per_m2": 34.1, "asymmetry": 0.69, "Vzz_axis": "along b"}}}, "ground_state": {"method": "r²SCAN", "program": "dft", "energy_above_hull_meV_per_atom": 0, "magnetic_order": "none"}, "notes_on_the_results": {"notes": ["The parameters are for atoms at rest. Velocities are for the γ ray of 73 keV. The splitting has the sign of eQVzz, for the ground level's tabulated quadrupole moment Q of +751 mb (Stone, IAEA, INDC(NDS)-0833, 2021).", "By Löwdin's projections in the DFT code, Ir's d orbitals hold 8.01 electrons, and dxy + dx²−y² − (dxz + dyz)/2 − dz² is +0.05, with z along the axis of Vzz. These counts move charge from anions to cations, so they compare only between sites with like neighbours, and to about 0.03 electron. A positive imbalance makes Vzz more positive, but uneven p orbitals, which aren't counted, often outweigh it.", "The isomer shift is against Ir metal, from the density at the nucleus by a straight line that is fitted to the measured shifts of 7 sites. So few sites make the known error itself unsure, and five of them are complex ions, which we calculated in salts of our own choice."]}, "run_times": {"this_property": ["r²SCAN single point with electric field gradients (32 atoms, 120 k-points): 5.7 min on 4 vCPUs (Intel Xeon).", "r²SCAN single point with electric field gradients on a coarser k-mesh as a check (32 atoms, 72 k-points): 4.3 min on 4 vCPUs (Intel Xeon).", "r²SCAN single point (32 atoms, 96 k-points, spin-polarised): 8.0 min on 16 vCPUs (Intel Xeon).", "Together these used 2.8 vCPU-hours."]}}